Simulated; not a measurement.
{"formula": "Am6ReO12", "space_group": "R-3", "property": "a calculation that gave no result", "of": {"calculation": "a calculation of field gradients", "settings": {"element": "Re", "spin_orbit": false}}, "method": {"name": "a calculation of field gradients, for the crystal as relaxed in r²SCAN", "program": "dft"}, "notes": ["The remaining notes are on the crystal's structure and ground state.", "Nearly all the compounds of Am from which the hull is built are copies of like elements' compounds, so a missing competing phase is likelier than usual.", "A partly filled 5f shell has several states in r²SCAN, and a calculation can end in one that is up to 0.1 eV per atom above the lowest, with another gap and another ranking of the magnetic orders. In our tests against measurement, r²SCAN bound trivalent americium too weakly, by about 0.8 eV for each Am atom, and tetravalent by 0.4. So it can make americium divalent where it really isn't.", "The ground state's moments on americium are the spins alone, without the orbital moments that spin–orbit coupling brings. In trivalent americium, the usual kind, the orbital moment cancels the spin, so americium may really have no moment.", "r²SCAN puts the filled 5f levels of americium too high and the empty ones too low, which can close a gap, and then makes its magnetic order unreliable.", "Without a U, r²SCAN can turn an insulating oxide or halide with moments into a metal.", "r²SCAN can give a metal moments that are too large, or that the real one lacks, and can choose the wrong order."], "caution": "The crystal's structure or ground state is in some doubt; see the notes after the results.", "structure": {"cell": {"a": 9.988, "c": 9.592}, "sites": [["Am", "18f", 0.0482, 0.2561, 0.6538], ["Re", "3a", 0, 0, 0], ["O", "18f", 0.0345, 0.226, 0.402], ["O", "18f", 0.0419, 0.1861, 0.8942]], "relaxed_in": "r²SCAN", "starting_structure": "a guess, made by putting other elements into another crystal's structure, with its cell estimated from like compounds, by learned potentials and a fit to DFT's volumes"}, "ground_state": {"method": "r²SCAN", "program": "dft", "energy_above_hull_meV_per_atom": 23, "magnetic_order": "ferromagnetic"}, "notes_on_the_results": {"notes": ["The electrons settled in another state when they were calculated again.", "The remaining notes are on the crystal's structure and ground state.", "The Re ions lie on a symmetry axis and, by a rough count from the net moment, may have their d level partly filled, and no run started from a Jahn–Teller distortion that alternates from ion to ion. So r²SCAN could have missed a gap that needs such a distortion, or an order of the orbitals or charges.", "The ground state leaves out spin–orbit coupling, which is strong on Re, and can change or remove the moments, and with them the order and any gap.", "A further run with spin–orbit coupling ended with markedly other moments than the ground state's, which may or may not be the coupling's doing."]}, "run_times": {"this_calculation": ["r²SCAN single point with electric field gradients, 2 runs (19 atoms, 800 k-points, spin-polarised, 800 eV cutoff): 5.8 to 7.2 min each on 16 vCPUs (Intel Xeon)."]}}